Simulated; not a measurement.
{"material": "Pt(111) on Ta₂C(01−12) (anti-CdI₂ structure)", "family": "metal films on ceramics with which they would react", "design": {"metal": "Pt(111)", "substrate": "Ta2C(01-12)"}, "interface": "Pt(111) on Ta₂C(01−12) (anti-CdI₂ structure)", "metal_structure": "fcc", "model": "A clean film on a clean face, at 0 K. It is strained to a common cell with at least six of its atoms to a layer, and never to a smaller one or a multiple of that, even where the two lattices match, so it usually meets the face at many different sites. The work of adhesion is the work to part them, or twice the metal's surface energy if that is less. The contact angle follows from it by the Young–Dupré equation.", "method": "r²SCAN+rVV10 with PAW at 450 eV, in the DFT code. The learned potential PET-MAD searched for the face's reconstruction and the film's placing, and DFT relaxed the lowest that it found, with the ceramic's lower half held and the film's outer layers rigid. There is no dipole correction. Each material's crystal and surface energy, and an insulator's band edges, were calculated once beforehand, and aren't among this design's timed runs.", "check_against_measurements": {"summary": "This method failed its check. On 45 pairs that would react, changes in the work of adhesion were 1.3 J/m² from those of liquid drops, mostly read at second hand, where 0.45 was allowed and predicting none gives 0.94. Under half of the large changes had the right sign. The drops' works were divided by 0.78, for temperature. A real drop lies on the products of its reaction, while this film lies on the unreacted crystal. The angle was not scored, and the height and any barrier are unchecked.", "properties": {}}, "caution": "Some of these results are doubtful; see the notes after them.", "work_of_adhesion_J_per_m2": 4.2, "work_to_part_J_per_m2": 5.08, "work_to_part_before_sides_relax_J_per_m2": 7.02, "work_to_part_by_PET_MAD_J_per_m2": 4.39, "given_back_as_sides_relax_J_per_m2": {"film": 1.63, "ceramic": 0.31}, "contact_angle_degrees": 0, "metal_surface_energy_J_per_m2": 2.1, "ceramic_surface_energy_mean_of_both_faces_J_per_m2": 3.46, "first_layer_above_highest_ceramic_atom_angstrom": 1.72, "first_layer_to_nearest_ceramic_atom": {"Pt–Ta": {"least_angstrom": 2.52, "mean_angstrom": 2.66, "film_atoms": 14, "film_atoms_near_the_least": 14, "near_means_within_angstrom": 0.35}, "Pt–C": {"least_angstrom": 2.2, "mean_angstrom": 3.2, "film_atoms": 14, "film_atoms_near_the_least": 3, "near_means_within_angstrom": 0.35}}, "in_the_top_angstrom_of_a_cell_of_the_bare_face": "2 Ta and 1 C", "area_angstrom2": 90.5, "film_principal_strains": [-0.0067, -0.0243], "angle_as_laid_between_film_shortest_in_plane_bond_and_face_shortest_repeat_degrees": 11.1, "k_mesh": [4, 2, 1], "crystals": ["Ta₂C is indexed in P-3m1, with a = 3.103 Å, c = 4.933 Å, as DFT relaxed it. It started from the Crystallography Open Database's entry 8101059, which PET-MAD relaxed first."], "structure_relaxed_by_PET_MAD": {"cell_angstrom": [[0.0, 7.295, 0.0], [-12.411, 0.0, 0.0], [0.0, 0.0, 27.909]], "elements": ["Ta", "Ta", "Ta", "Ta", "C", "C", "C", "C", "Ta", "Ta", "Ta", "Ta", "Ta", "Ta", "Ta", "Ta", "C", "C", "C", "C", "Ta", "Ta", "Ta", "Ta", "Ta", "Ta", "Ta", "Ta", "C", "C", "C", "C", "Ta", "Ta", "Ta", "Ta", "Ta", "Ta", "Ta", "Ta", "C", "C", "C", "C", "Ta", "Ta", "Ta", "Ta", "Ta", "Ta", "Ta", "Ta", "C", "C", "C", "C", "Ta", "Ta", "Ta", "Ta", "Pt", "Pt", "Pt", "Pt", "Pt", "Pt", "Pt", "Pt", "Pt", "Pt", "Pt", "Pt", "Pt", "Pt", "Pt", "Pt", "Pt", "Pt", "Pt", "Pt", "Pt", "Pt", "Pt", "Pt", "Pt", "Pt", "Pt", "Pt", "Pt", "Pt", "Pt", "Pt", "Pt", "Pt", "Pt", "Pt", "Pt", "Pt", "Pt", "Pt", "Pt", "Pt", "Pt", "Pt", "Pt", "Pt", "Pt", "Pt", "Pt", "Pt", "Pt", "Pt", "Pt", "Pt", "Pt", "Pt"], "positions_angstrom": [[-7.756, 5.422, 5.5], [-4.653, 5.422, 5.5], [-1.55, 5.422, 5.5], [-10.859, 5.422, 5.5], [-9.307, 3.929, 5.597], [-6.204, 3.929, 5.597], [-3.102, 3.929, 5.597], [-12.41, 3.929, 5.597], [-7.756, 2.494, 6.101], [-4.653, 2.494, 6.101], [-1.55, 2.494, 6.101], [-10.858, 2.494, 6.101], [-9.308, 0.162, 7.158], [-6.205, 0.162, 7.158], [-3.102, 0.162, 7.158], [-12.411, 0.162, 7.158], [-7.756, 5.945, 7.527], [-4.653, 5.945, 7.527], [-1.551, 5.945, 7.527], [-10.859, 5.945, 7.527], [-9.308, 4.449, 7.847], [-6.205, 4.449, 7.847], [-3.102, 4.449, 7.847], [-12.41, 4.449, 7.847], [-7.757, 2.131, 8.99], [-4.654, 2.131, 8.99], [-1.551, 2.131, 8.99], [-10.86, 2.131, 8.99], [-9.308, 0.624, 9.308], [-6.206, 0.624, 9.308], [-3.103, 0.624, 9.308], [0.0, 0.624, 9.308], [-7.758, 6.412, 9.657], [-4.654, 6.415, 9.657], [-1.552, 6.411, 9.655], [-10.863, 6.408, 9.661], [-9.309, 4.13, 10.841], [-6.207, 4.134, 10.813], [-3.104, 4.119, 10.837], [-12.406, 4.109, 10.838], [-7.752, 2.634, 11.133], [-4.655, 2.629, 11.156], [-1.557, 2.628, 11.167], [-10.852, 2.629, 11.15], [-9.313, 1.124, 11.42], [-6.204, 1.138, 11.423], [-3.103, 1.133, 11.418], [-12.402, 1.124, 11.415], [-7.75, 6.102, 12.8], [-4.664, 6.092, 12.766], [-1.546, 6.057, 12.652], [-10.861, 6.114, 12.858], [-9.317, 4.63, 13.043], [-6.213, 4.651, 12.947], [-3.114, 4.614, 13.038], [-12.398, 4.61, 13.017], [-7.744, 3.174, 13.265], [-4.71, 3.191, 13.314], [-1.57, 3.164, 13.33], [-10.85, 3.104, 13.294], [-4.126, 2.561, 15.72], [-3.164, 8.01, 14.008], [-2.601, 5.283, 15.102], [-6.574, 3.492, 15.524], [-6.108, 0.846, 14.081], [-5.151, 5.928, 15.462], [-9.332, 4.101, 15.305], [-8.96, 0.925, 14.064], [-7.773, 6.309, 15.533], [-12.343, 4.489, 15.226], [-11.091, 1.989, 15.659], [-10.636, 6.656, 15.45], [-13.918, 2.235, 15.748], [-12.728, 7.958, 13.978], [-3.861, 4.566, 17.669], [-2.909, 1.858, 17.954], [-2.087, 6.588, 17.457], [-6.517, 5.094, 17.804], [-5.636, 2.426, 17.879], [-4.704, 7.17, 17.759], [-9.186, 5.58, 17.76], [-8.287, 2.963, 17.676], [-7.376, 7.704, 17.775], [-11.887, 6.051, 17.719], [-10.93, 3.513, 17.819], [-9.998, 0.858, 17.824], [-13.618, 4.03, 17.748], [-12.655, 1.313, 17.88], [-3.523, 6.07, 20.142], [-2.636, 3.465, 20.142], [-1.75, 0.86, 20.142], [-6.182, 6.591, 20.142], [-5.296, 3.986, 20.142], [-4.409, 1.381, 20.142], [-8.842, 7.112, 20.142], [-7.955, 4.507, 20.142], [-7.069, 1.902, 20.142], [-11.501, 7.633, 20.142], [-10.615, 5.028, 20.142], [-9.728, 2.423, 20.142], [-13.274, 5.549, 20.142], [-12.388, 2.944, 20.142], [-4.114, 2.944, 22.409], [-3.227, 7.633, 22.409], [-2.341, 5.028, 22.409], [-6.773, 3.465, 22.409], [-5.887, 0.86, 22.409], [-5.0, 5.549, 22.409], [-9.433, 3.986, 22.409], [-8.546, 1.381, 22.409], [-7.66, 6.07, 22.409], [-12.092, 4.507, 22.409], [-11.206, 1.902, 22.409], [-10.319, 6.591, 22.409], [-13.865, 2.423, 22.409], [-12.979, 7.112, 22.409]]}, "structure_relaxed_by_DFT": {"cell_angstrom": [[0.0, 7.295, 0.0], [-12.411, 0.0, 0.0], [0.0, 0.0, 27.909]], "elements": ["Ta", "Ta", "Ta", "Ta", "C", "C", "C", "C", "Ta", "Ta", "Ta", "Ta", "Ta", "Ta", "Ta", "Ta", "C", "C", "C", "C", "Ta", "Ta", "Ta", "Ta", "Ta", "Ta", "Ta", "Ta", "C", "C", "C", "C", "Ta", "Ta", "Ta", "Ta", "Ta", "Ta", "Ta", "Ta", "C", "C", "C", "C", "Ta", "Ta", "Ta", "Ta", "Ta", "Ta", "Ta", "Ta", "C", "C", "C", "C", "Ta", "Ta", "Ta", "Ta", "Pt", "Pt", "Pt", "Pt", "Pt", "Pt", "Pt", "Pt", "Pt", "Pt", "Pt", "Pt", "Pt", "Pt", "Pt", "Pt", "Pt", "Pt", "Pt", "Pt", "Pt", "Pt", "Pt", "Pt", "Pt", "Pt", "Pt", "Pt", "Pt", "Pt", "Pt", "Pt", "Pt", "Pt", "Pt", "Pt", "Pt", "Pt", "Pt", "Pt", "Pt", "Pt", "Pt", "Pt", "Pt", "Pt", "Pt", "Pt", "Pt", "Pt", "Pt", "Pt", "Pt", "Pt", "Pt", "Pt"], "positions_angstrom": [[-7.756, 5.422, 5.5], [-4.653, 5.422, 5.5], [-1.55, 5.422, 5.5], [-10.859, 5.422, 5.5], [-9.307, 3.929, 5.597], [-6.204, 3.929, 5.597], [-3.102, 3.929, 5.597], [-12.41, 3.929, 5.597], [-7.756, 2.494, 6.101], [-4.653, 2.494, 6.101], [-1.55, 2.494, 6.101], [-10.858, 2.494, 6.101], [-9.308, 0.162, 7.158], [-6.205, 0.162, 7.158], [-3.102, 0.162, 7.158], [-12.411, 0.162, 7.158], [-7.756, 5.945, 7.527], [-4.653, 5.945, 7.527], [-1.551, 5.945, 7.527], [-10.859, 5.945, 7.527], [-9.308, 4.449, 7.847], [-6.205, 4.449, 7.847], [-3.102, 4.449, 7.847], [-12.41, 4.449, 7.847], [-7.757, 2.131, 8.99], [-4.654, 2.131, 8.99], [-1.551, 2.131, 8.99], [-10.86, 2.131, 8.99], [-9.308, 0.624, 9.308], [-6.206, 0.624, 9.308], [-3.103, 0.624, 9.308], [0.0, 0.624, 9.308], [-7.757, 6.415, 9.633], [-4.653, 6.419, 9.635], [-1.551, 6.415, 9.633], [-10.861, 6.405, 9.64], [-9.314, 4.118, 10.822], [-6.209, 4.13, 10.771], [-3.111, 4.114, 10.806], [-12.404, 4.096, 10.827], [-7.758, 2.618, 11.109], [-4.662, 2.613, 11.119], [-1.557, 2.61, 11.142], [-10.857, 2.604, 11.14], [-9.308, 1.109, 11.412], [-6.209, 1.128, 11.408], [-3.107, 1.127, 11.413], [-12.408, 1.1, 11.406], [-7.749, 6.092, 12.765], [-4.671, 6.087, 12.717], [-1.549, 6.053, 12.62], [-10.88, 6.078, 12.803], [-9.312, 4.608, 13.045], [-6.217, 4.636, 12.906], [-3.136, 4.616, 13.002], [-12.412, 4.583, 13.017], [-7.746, 3.13, 13.233], [-4.727, 3.15, 13.257], [-1.616, 3.14, 13.308], [-10.838, 3.065, 13.289], [-4.044, 2.682, 15.638], [-3.166, 7.988, 13.992], [-2.567, 5.345, 15.05], [-6.562, 3.412, 15.482], [-6.094, 0.794, 14.058], [-5.15, 5.85, 15.436], [-9.312, 4.059, 15.308], [-8.949, 0.867, 14.02], [-7.766, 6.252, 15.501], [-12.342, 4.506, 15.219], [-11.066, 1.956, 15.621], [-10.642, 6.633, 15.391], [-13.865, 2.272, 15.709], [-12.732, 7.945, 13.943], [-3.836, 4.53, 17.654], [-2.897, 1.794, 17.837], [-2.072, 6.551, 17.374], [-6.507, 5.037, 17.726], [-5.588, 2.37, 17.776], [-4.692, 7.12, 17.689], [-9.172, 5.541, 17.707], [-8.267, 2.918, 17.618], [-7.349, 7.67, 17.688], [-11.868, 6.034, 17.656], [-10.919, 3.492, 17.742], [-9.977, 0.82, 17.758], [-13.598, 4.005, 17.72], [-12.647, 1.277, 17.801], [-3.521, 6.019, 20.039], [-2.635, 3.414, 20.039], [-1.748, 0.809, 20.039], [-6.181, 6.54, 20.039], [-5.294, 3.935, 20.039], [-4.408, 1.33, 20.039], [-8.84, 7.061, 20.039], [-7.954, 4.456, 20.039], [-7.067, 1.851, 20.039], [-11.5, 7.582, 20.039], [-10.613, 4.977, 20.039], [-9.727, 2.372, 20.039], [-13.273, 5.498, 20.039], [-12.386, 2.893, 20.039], [-4.112, 2.893, 22.305], [-3.226, 7.582, 22.305], [-2.339, 4.977, 22.305], [-6.772, 3.414, 22.305], [-5.885, 0.809, 22.305], [-4.999, 5.498, 22.305], [-9.431, 3.935, 22.305], [-8.545, 1.33, 22.305], [-7.658, 6.019, 22.305], [-12.091, 4.456, 22.305], [-11.204, 1.851, 22.305], [-10.318, 6.54, 22.305], [-13.864, 2.372, 22.305], [-12.977, 7.061, 22.305]]}, "work_of_adhesion_is_capped": "The calculated work to part is larger than the metal's own work of cohesion, so the work of adhesion is the latter. The work to part is the interface's, and a margin of under about 0.1 J/m² doesn't settle which would break first.", "notes_on_the_results": {"warnings": ["The first layer has been pulled out of shape. For 4 of its 14 Pt, the nearest atom of the film's other layers is 3.83 to 3.91 Å away, against 2.76 Å as it was laid. Parting the film just behind that layer wasn't calculated.", "In every placing that PET-MAD tried, some atom left its layer, so this interface is not abrupt.", "By PET-MAD's energies of known phases, these two would react, by 0.45 eV an atom. This is their contact before any new phase has grown."]}, "run_times": ["search of a film's placings with PET-MAD (116 atoms): 155 s on 16 vCPUs (AMD EPYC).", "r²SCAN+rVV10 relaxation of a slab, 6 runs (56 to 116 atoms): 26 to 1,535 s each on 16 vCPUs (AMD EPYC, Intel Xeon)."]}